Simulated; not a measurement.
{"material": "amorphous Si₀.₆Al₀.₄N₁.₂ on GaN", "family": "amorphous insulators on GaN and silicon carbide", "design": {"channel": "GaN", "host": "Si", "guest": "Al", "share": 0.4, "nitrogen": 1}, "what": "one cell of amorphous Si₀.₆Al₀.₄N₁.₂", "formula": "Al24N72Si36", "method": "Quenched from the melt with the learned potential PET-MAD, which also gave the vibrations, and relaxed with its cell in r²SCAN (our DFT code). The gap with vibrations is from one snapshot, so its difference from the gap at rest is noisy. A gap is at Γ. It passes over one filled level for every 20 anions, and up to as many empty ones that are spread over fewer than ten atoms. The optical permittivity is from r²SCAN in VASP.", "check_against_measurements": {"summary": "Barriers for holes were compared with 18 photoemission values from three groups, mostly of simple oxides on GaN. A change of insulator within one group's values was 0.63 eV off, against 1.03 eV for predicting no change, but among the metal oxides alone it was hardly better than predicting no change. Barriers for electrons failed the same check (1.6 eV off, no better than no change), and oxynitrides, the interface's own dipole and the other properties are unchecked.", "properties": {"barrier for holes": {"bar": "missed, with an error in a change of 0.63 eV, where 0.5 was allowed and predicting no change gives 1.03", "least_change_taken_as_resolved": "0.65 eV"}}, "failed": {"barrier for electrons": "an error in a change of 1.63 eV, against a bar of 0.50 and 1.60 for predicting no change"}}, "known_limit": "Against 12 measured cases on GaN and SiC, ten of this method's conduction edges were within about 0.8 eV, as often high as low. MgO's was about 3 eV too low, and that of an oxide of Al and Ti 1.5 eV too high. So a change in the barrier for electrons between insulators was no better than predicting none.", "caveats": ["By our own rule, a cell is partly crystallised if its cations' strongest Bragg peak is over half a perfect crystal's. Glassy ones have 0.15 to 0.4 of it, and some lie between.", "The hybrid's gaps of these glasses can miss those of real films by about 2 eV either way. Silica's is 9.9 eV against a measured 8.9 (Afanas'ev and Stesmans, 2000), and MgO's barriers on GaN are 2.3 eV for holes and 0.1 for electrons, against a measured 1.2 and 2.8 (Supardan and colleagues, 2019)."], "quench_ps": 14.1, "partly_crystallised": false, "density_g_cm3": 2.793, "optical_permittivity_zz": 3.951, "gap_ev": {"r2scan": 3.06, "hse06": 3.902, "dielectric_dependent_pbe0": 4.667, "dielectric_dependent_pbe0_with_vibrations": 4.301}, "cations": {"Al": {"anions_around": 3.958, "median_bond_angstrom": 1.887}, "Si": {"anions_around": 4.0, "median_bond_angstrom": 1.736}}, "largest_force_left_ev_angstrom": 0.029, "structure_from_learned_potential": {"lattice_angstrom": [[11.644, 0.0, 0.0], [0.0, 11.644, 0.0], [0.0, 0.0, 11.644]], "sites_fractional": [["Si", 0.6926, 0.5724, 0.5993], ["N", 0.973, 0.3502, 0.7515], ["Si", 0.8757, 0.4372, 0.4224], ["Si", 0.9221, 0.7717, 0.8799], ["N", 0.2099, 0.5691, 0.0063], ["N", 0.7154, 0.3849, 0.8899], ["Al", 0.6169, 0.3991, 0.3981], ["N", 0.8577, 0.1394, 0.3094], ["N", 0.2542, 0.9271, 0.9088], ["N", 0.589, 0.7231, 0.2022], ["Si", 0.2296, 0.4846, 0.5255], ["Si", 0.5278, 0.1079, 0.8691], ["Al", 0.2322, 0.834, 0.3321], ["N", 0.5495, 0.6085, 0.5767], ["N", 0.2223, 0.3575, 0.8108], ["N", 0.0048, 0.6012, 0.1514], ["Si", 0.8568, 0.7723, 0.6053], ["Al", 0.788, 0.07, 0.9377], ["N", 0.4547, 0.0688, 0.4844], ["N", 0.5058, 0.1612, 0.2533], ["Si", 0.1466, 0.8659, 0.8245], ["Si", 0.1227, 0.1148, 0.0731], ["Si", 0.4377, 0.3653, 0.5896], ["N", 0.3196, 0.8336, 0.4695], ["Si", 0.2729, 0.2643, 0.9191], ["Si", 0.4234, 0.4143, 0.0824], ["Al", 0.0133, 0.307, 0.6051], ["N", 0.4694, 0.3454, 0.4446], ["N", 0.5401, 0.3256, 0.0524], ["N", 0.9128, 0.1777, 0.9056], ["Si", 0.1681, 0.3309, 0.3177], ["Si", 0.7663, 0.4115, 0.1772], ["N", 0.7128, 0.955, 0.3154], ["N", 0.3539, 0.4909, 0.6059], ["Si", 0.3449, 0.9803, 0.4638], ["N", 0.0837, 0.0108, 0.5014], ["N", 0.786, 0.0339, 0.7716], ["N", 0.7397, 0.2536, 0.7028], ["N", 0.1576, 0.1723, 0.9406], ["Si", 0.056, 0.652, 0.4548], ["N", 0.4252, 0.3864, 0.2237], ["N", 0.1482, 0.3808, 0.5876], ["N", 0.9194, 0.8045, 0.1404], ["N", 0.4216, 0.559, 0.8123], ["N", 0.3847, 0.1737, 0.8912], ["Si", 0.6151, 0.6228, 0.1068], ["Al", 0.3511, 0.1104, 0.2367], ["Si", 0.7247, 0.9382, 0.4657], ["N", 0.2931, 0.3604, 0.0293], ["N", 0.8844, 0.6392, 0.9329], ["Si", 0.8995, 0.9497, 0.7814], ["Al", 0.0052, 0.8761, 0.4679], ["Al", 0.2685, 0.5214, 0.8487], ["N", 0.6684, 0.257, 0.4504], ["Al", 0.7483, 0.5549, 0.8817], ["Al", 0.1115, 0.6636, 0.6696], ["Si", 0.3116, 0.8344, 0.6181], ["N", 0.0658, 0.9808, 0.0841], ["N", 0.4515, 0.5581, 0.0684], ["Si", 0.9582, 0.2347, 0.2637], ["N", 0.7375, 0.5064, 0.7209], ["Si", 0.67, 0.2891, 0.9931], ["N", 0.8885, 0.9114, 0.927], ["N", 0.6044, 0.8448, 0.4659], ["N", 0.0271, 0.2077, 0.1376], ["Al", 0.0517, 0.1463, 0.8264], ["Al", 0.7301, 0.3379, 0.5693], ["N", 0.2492, 0.4324, 0.3905], ["N", 0.1741, 0.6158, 0.5297], ["N", 0.9856, 0.5361, 0.3906], ["Al", 0.2044, 0.9062, 0.071], ["Al", 0.423, 0.1074, 0.6351], ["N", 0.3557, 0.2514, 0.6346], ["Al", 0.0532, 0.7459, 0.2019], ["Al", 0.3143, 0.6722, 0.076], ["N", 0.2914, 0.9945, 0.6247], ["N", 0.6494, 0.3736, 0.2512], ["N", 0.6258, 0.6326, 0.9521], ["N", 0.2772, 0.2301, 0.3166], ["N", 0.7239, 0.7141, 0.6127], ["N", 0.4708, 0.9831, 0.9249], ["Si", 0.7861, 0.0423, 0.2313], ["Si", 0.166, 0.4373, 0.0626], ["N", 0.986, 0.7103, 0.5706], ["Si", 0.4362, 0.5984, 0.6701], ["N", 0.554, 0.0946, 0.7236], ["Al", 0.4044, 0.855, 0.8676], ["Al", 0.0622, 0.6132, 0.945], ["N", 0.3951, 0.7379, 0.9599], ["Si", 0.3392, 0.047, 0.9559], ["Si", 0.0082, 0.4952, 0.2464], ["Si", 0.2231, 0.2905, 0.6728], ["N", 0.7307, 0.0628, 0.5421], ["Al", 0.6215, 0.8238, 0.306], ["N", 0.2023, 0.7913, 0.7078], ["N", 0.65, 0.1547, 0.9388], ["Al", 0.1554, 0.1101, 0.3906], ["Al", 0.7997, 0.1751, 0.4506], ["N", 0.2788, 0.0606, 0.0977], ["Al", 0.8656, 0.6579, 0.0983], ["Si", 0.6601, 0.3821, 0.7539], ["Al", 0.5385, 0.1761, 0.4104], ["N", 0.0467, 0.4091, 0.9732], ["N", 0.8529, 0.8725, 0.4982], ["N", 0.0791, 0.7733, 0.3627], ["N", 0.2662, 0.0019, 0.3355], ["Si", 0.481, 0.6246, 0.9328], ["Si", 0.5805, 0.7545, 0.577], ["N", 0.4414, 0.7717, 0.6735], ["Si", 0.9264, 0.9299, 0.0701], ["N", 0.7934, 0.3065, 0.079], ["N", 0.2226, 0.7802, 0.1711], ["N", 0.7489, 0.5522, 0.1337], ["N", 0.8928, 0.3889, 0.2698], ["N", 0.8157, 0.0272, 0.0951], ["Si", 0.697, 0.1053, 0.6806], ["N", 0.89, 0.8104, 0.7417], ["N", 0.0576, 0.9837, 0.7625], ["N", 0.0631, 0.2401, 0.3665], ["Al", 0.8462, 0.2856, 0.8118], ["N", 0.0693, 0.7708, 0.9048], ["N", 0.5656, 0.3785, 0.6496], ["Al", 0.945, 0.2811, 0.024], ["Si", 0.3638, 0.3539, 0.3469], ["Si", 0.0749, 0.4169, 0.8249], ["N", 0.739, 0.4856, 0.478], ["N", 0.1149, 0.5575, 0.793], ["Si", 0.5402, 0.2919, 0.1982], ["Si", 0.1385, 0.0362, 0.6347], ["N", 0.1203, 0.1786, 0.6767], ["N", 0.1261, 0.417, 0.2045], ["N", 0.8861, 0.315, 0.5099]]}, "structure_after_r2scan": {"lattice_angstrom": [[11.437, -0.172, 0.182], [-0.172, 11.738, -0.159], [0.182, -0.159, 11.82]], "sites_fractional": [["Si", 0.6956, 0.5665, 0.6004], ["N", 0.9662, 0.3584, 0.7521], ["Si", 0.8809, 0.4313, 0.4254], ["Si", 0.9193, 0.7694, 0.8793], ["N", 0.2077, 0.5741, 0.0025], ["N", 0.7181, 0.3852, 0.8869], ["Al", 0.6238, 0.3939, 0.4036], ["N", 0.8546, 0.1405, 0.3049], ["N", 0.25, 0.9304, 0.9131], ["N", 0.5857, 0.7267, 0.1967], ["Si", 0.2296, 0.4818, 0.5269], ["Si", 0.5275, 0.1142, 0.8697], ["Al", 0.2338, 0.8379, 0.3298], ["N", 0.5527, 0.5924, 0.5692], ["N", 0.2214, 0.3585, 0.8103], ["N", 0.9988, 0.6022, 0.1623], ["Si", 0.858, 0.767, 0.6076], ["Al", 0.7867, 0.0709, 0.9398], ["N", 0.4577, 0.0693, 0.4826], ["N", 0.5058, 0.1645, 0.2495], ["Si", 0.1481, 0.8674, 0.8203], ["Si", 0.1202, 0.1186, 0.0747], ["Si", 0.4389, 0.3626, 0.5911], ["N", 0.3169, 0.8378, 0.464], ["Si", 0.2745, 0.272, 0.9159], ["Si", 0.4231, 0.4173, 0.0852], ["Al", 0.0074, 0.3087, 0.6099], ["N", 0.4704, 0.3455, 0.4455], ["N", 0.5414, 0.3305, 0.055], ["N", 0.9157, 0.1787, 0.905], ["Si", 0.1692, 0.3358, 0.3119], ["Si", 0.7648, 0.4152, 0.179], ["N", 0.7209, 0.9477, 0.3195], ["N", 0.3517, 0.4848, 0.6099], ["Si", 0.3416, 0.9836, 0.4636], ["N", 0.0841, 0.0208, 0.5015], ["N", 0.7874, 0.0325, 0.7732], ["N", 0.7421, 0.2498, 0.7016], ["N", 0.1681, 0.1632, 0.9396], ["Si", 0.0588, 0.6505, 0.4612], ["N", 0.4222, 0.3878, 0.2236], ["N", 0.1494, 0.373, 0.5862], ["N", 0.9184, 0.8042, 0.1388], ["N", 0.426, 0.564, 0.8085], ["N", 0.3885, 0.1848, 0.8887], ["Si", 0.6123, 0.6224, 0.1048], ["Al", 0.3498, 0.1126, 0.2362], ["Si", 0.73, 0.931, 0.4681], ["N", 0.2923, 0.3669, 0.0266], ["N", 0.888, 0.6365, 0.9346], ["Si", 0.8958, 0.9443, 0.7845], ["Al", 0.0085, 0.885, 0.4632], ["Al", 0.2716, 0.5221, 0.8446], ["N", 0.6689, 0.2504, 0.4493], ["Al", 0.7511, 0.553, 0.8801], ["Al", 0.1111, 0.66, 0.6722], ["Si", 0.3138, 0.8286, 0.6101], ["N", 0.0589, 0.9857, 0.0839], ["N", 0.4506, 0.5608, 0.067], ["Si", 0.9556, 0.2381, 0.2591], ["N", 0.7351, 0.5093, 0.7233], ["Si", 0.6717, 0.2945, 0.9921], ["N", 0.8848, 0.908, 0.9277], ["N", 0.609, 0.8338, 0.4634], ["N", 0.0249, 0.2147, 0.1318], ["Al", 0.0558, 0.1367, 0.8305], ["Al", 0.7279, 0.3291, 0.5693], ["N", 0.2499, 0.4357, 0.3903], ["N", 0.1782, 0.6137, 0.5326], ["N", 0.9925, 0.5318, 0.3945], ["Al", 0.1981, 0.9125, 0.0745], ["Al", 0.4261, 0.1064, 0.6339], ["N", 0.3557, 0.2475, 0.6347], ["Al", 0.0482, 0.747, 0.2071], ["Al", 0.3129, 0.6763, 0.0758], ["N", 0.2908, 0.9933, 0.6218], ["N", 0.6487, 0.3737, 0.2565], ["N", 0.631, 0.6318, 0.9529], ["N", 0.2771, 0.2329, 0.319], ["N", 0.7218, 0.7095, 0.6099], ["N", 0.4645, 0.0002, 0.9376], ["Si", 0.7832, 0.0392, 0.2315], ["Si", 0.1643, 0.4436, 0.0601], ["N", 0.9824, 0.6946, 0.5794], ["Si", 0.4366, 0.5974, 0.6651], ["N", 0.5533, 0.0906, 0.7258], ["Al", 0.4007, 0.8683, 0.8984], ["Al", 0.0654, 0.6203, 0.9367], ["N", 0.402, 0.7395, 0.9624], ["Si", 0.3259, 0.0645, 0.9552], ["Si", 0.0093, 0.4969, 0.2502], ["Si", 0.2219, 0.2894, 0.6731], ["N", 0.7365, 0.0576, 0.5439], ["Al", 0.624, 0.8182, 0.3065], ["N", 0.2035, 0.7911, 0.7051], ["N", 0.6536, 0.1606, 0.9355], ["Al", 0.1581, 0.1215, 0.3899], ["Al", 0.8004, 0.1702, 0.4498], ["N", 0.2719, 0.0693, 0.1004], ["Al", 0.8656, 0.6555, 0.0992], ["Si", 0.6636, 0.3808, 0.7531], ["Al", 0.5357, 0.177, 0.4043], ["N", 0.0468, 0.4073, 0.9726], ["N", 0.8578, 0.8663, 0.5037], ["N", 0.079, 0.7718, 0.368], ["N", 0.2667, 0.0053, 0.3361], ["Si", 0.4855, 0.6262, 0.9301], ["Si", 0.5797, 0.7399, 0.5668], ["N", 0.4401, 0.7553, 0.6478], ["Si", 0.9195, 0.9277, 0.0692], ["N", 0.7926, 0.3128, 0.0773], ["N", 0.219, 0.7876, 0.1689], ["N", 0.7437, 0.5519, 0.1346], ["N", 0.8918, 0.3889, 0.2708], ["N", 0.8072, 0.0237, 0.0946], ["Si", 0.7003, 0.1007, 0.6821], ["N", 0.8823, 0.8056, 0.7452], ["N", 0.0583, 0.9799, 0.762], ["N", 0.0609, 0.2431, 0.3565], ["Al", 0.8446, 0.2797, 0.8135], ["N", 0.0683, 0.7724, 0.8979], ["N", 0.5688, 0.3692, 0.6503], ["Al", 0.9441, 0.2845, 0.0224], ["Si", 0.3659, 0.3568, 0.3501], ["Si", 0.0727, 0.4175, 0.8261], ["N", 0.745, 0.478, 0.4825], ["N", 0.1184, 0.5562, 0.7927], ["Si", 0.5385, 0.296, 0.1975], ["Si", 0.1387, 0.0378, 0.6343], ["N", 0.1177, 0.1771, 0.6846], ["N", 0.1304, 0.4238, 0.2027], ["N", 0.888, 0.3104, 0.509]]}, "run_times": ["r²SCAN and HSE06 on the channel's crystal in our DFT code (4 atoms): 11 s on 16 vCPUs (Intel Xeon).", "melt, quench and vibrations of the glass with PET-MAD, 6 runs (132 atoms): 2,128 to 2,859 s each on 4 vCPUs (AMD EPYC).", "r²SCAN relaxation of the glass in our DFT code, 6 runs (132 atoms): 145 to 733 s each on 16 vCPUs (AMD EPYC, Intel Xeon).", "levels of the glass in our DFT code, once with HSE06 and twice with dielectric-dependent PBE0, 6 runs (132 atoms): 149 to 618 s each on 16 vCPUs (AMD EPYC, Intel Xeon).", "melt and quench of the insulator on the channel with PET-MAD, 10 runs (317 atoms): 1,336 to 2,366 s each on 16 vCPUs (AMD EPYC, Intel Xeon).", "r²SCAN relaxation of the stack in our DFT code, 10 runs (407 atoms): 344 to 482 s each on 16 vCPUs (AMD EPYC, Intel Xeon)."]}